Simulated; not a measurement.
{"formula": "VAgAu6", "space_group": "P4/mmm", "property": "band gap", "method": {"name": "HSE06, without phonons or spin–orbit coupling", "program": "dft", "known_error": "In our tests HSE06 closed several narrow gaps, of up to 0.3 eV, and an optical one of 0.75 eV. A zero can also be false where the real crystal has a lower symmetry."}, "notes": ["The remaining notes are on the crystal's structure and ground state.", "r²SCAN can give a metal moments that are too large, or that the real one lacks, and can choose the wrong order."], "values": {"band_gap_eV": 0.0}, "structure": {"cell": {"a": 4.099, "c": 8.218}, "sites": [["V", "1a", 0, 0, 0], ["Ag", "1b", 0, 0, 0.5], ["Au", "1c", 0.5, 0.5, 0], ["Au", "1d", 0.5, 0.5, 0.5], ["Au", "4i", 0, 0.5, 0.2446]], "relaxed_in": "r²SCAN", "starting_structure": "a calculated one from the Alexandria database"}, "ground_state": {"method": "r²SCAN", "program": "dft", "energy_above_hull_meV_per_atom": 54, "band_gap_eV": 0.0, "band_gap_with_spin_orbit_eV": 0.0, "magnetic_order": "antiferromagnetic"}, "notes_on_the_results": {"notes": ["HSE06's result is from a start with a U on the d or f orbitals (but none in the result), which ends 8 meV per atom below the usual start, with no atom moved."]}, "run_times": {"this_property": ["HSE06 single point with band energies (16 atoms, 75 k-points, bands at 11 k-points, spin-polarised): 78 s on 32 vCPUs (AMD EPYC).", "HSE06 single point (16 atoms, 75 k-points, spin-polarised): 4.2 min on 16 vCPUs (AMD EPYC).", "HSE06 single point with band energies (16 atoms, 75 k-points, bands at 11 k-points, spin-polarised): 7.4 min on 32 vCPUs (AMD EPYC).", "Together these used 5.7 vCPU-hours."]}}